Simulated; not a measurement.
{"formula": "TlCu6S4", "space_group": "I4/mmm", "property": "surface energy and work function", "of": {"face": "(1 0 2)", "terminations": ["TlCu2, with S at 0.41 Å beneath it as cut", "S, with S at 0.19 Å and 4 Cu at 0.51 Å beneath it as cut"]}, "method": {"name": "r²SCAN on a slab", "program": "dft", "known_error": "In our r²SCAN tests, work functions were 0.2 eV too low on average and up to 0.7 (37 faces of 16 crystals), and five elements' mean surface energies within 21% of measurement; compounds' are untested."}, "notes": ["The surface stress is rough: in our test on one face of a metal, it went from 0.8 to 1.9 N/m with the mesh and the thickness.", "The cut breaks 14.1 Cu–Cu (2.75 to 2.90 Å), 14.1 Cu–S (2.27 to 2.49 Å) and 8.1 Tl–S (3.39 Å) bonds per nm², for the two new faces together.", "The slab's two sides differ, so its energy and stress are their means, and any pair of numbers is in the order of the terminations.", "The slab is bare and stoichiometric. A learned potential (PET-OMat) chose its cut and starting positions, from which r²SCAN relaxed it, with its middle held. A reconstruction may have been missed, and no other thickness was tried.", "The values leave out spin–orbit coupling."], "caution": "Some of these results are doubtful; see the notes after them.", "structure": {"cell": {"a": 3.893, "c": 24.2}, "sites": [["Tl", "2a", 0, 0, 0], ["Cu", "4d", 0, 0.5, 0.25], ["Cu", "8g", 0, 0.5, 0.13], ["S", "4e", 0, 0, 0.1944], ["S", "4e", 0, 0, 0.4183]], "relaxed_in": "r²SCAN", "starting_structure": "a calculated one from the Materials Project", "slab": {"atoms": 66, "thickness_A": 11.1, "surface_cell": {"a": 3.89, "b": 25.42, "gamma": 90.0}}}, "values": {"mean_surface_energy_J_per_m2": 0.36, "work_function_eV": [4.53, 5.33], "mean_tensile_surface_stress_averaged_over_directions_N_per_m": 0.1, "outer_atoms_move_out_from_slab_middle_A": [{"Cu": {"least": -0.68, "greatest": -0.25}, "Tl": -0.24}, {"S": 0.09}]}, "ground_state": {"method": "r²SCAN", "program": "dft", "energy_above_hull_meV_per_atom": 23, "magnetic_order": "none"}, "notes_on_the_results": {"notes": ["Relaxing forms new Cu–S bonds of 2.23 Å in place of severed ones.", "It moves Cu atoms by up to 1.8 Å, so the values are of a face that has rearranged, and may no longer end as it was cut.", "The atoms of so soft a crystal can stay where the learned potential left them, with forces under the limit, so the outer atoms' moves are unsure.", "Another cut of this face gives 0.36 J/m².", "The remaining notes are on the crystal's structure and ground state.", "The ground state's Fermi level lies about 0.4 eV below a gap of about 1.0 eV, with 1 hole between them for every 11 atoms."]}, "run_times": {"this_property": ["The learned potential PET-OMat, first guess at the structure, which DFT may not use (11 atoms): 12 s on 4 vCPUs (Intel Xeon).", "The learned potential PET-OMat, screening and relaxations of candidate slabs, 4 runs (at most 112 atoms): from 99 s (1 face) to 14 min (14 faces) on 16 vCPUs, summing to 20 min.", "r²SCAN relaxation in a fixed cell, 5 runs (cell with vacuum): from 1.7 min (44 atoms, 30 k-points, 7 steps) to 3.7 min (66 atoms, 20 k-points, 7 steps) on 16 vCPUs, summing to 13 min.", "r²SCAN single point, 9 runs: from 29 s (11 atoms, 1,064 k-points) to 2.3 min (66 atoms, 42 k-points, cell with vacuum) on 16 vCPUs, summing to 11 min.", "Together these used 12 vCPU-hours.", "These runs were for 5 cuts of its faces together."]}}